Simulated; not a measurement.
{"fragment": "SiH3SiH2SiH2", "formula": "Si3H7", "covered_by": "Cl*, 12 in the cell, or 8.9 a nm²", "face": "Mo₃Si(110)", "about": "Part of a network of reactions for the thermal atomic layer deposition of Mo3Si on itself. The slab was cut from the crystal at rev-vdW-DF2's lattice (a = 4.891 Å), and is 6.7 Å thick, with its lowest 44% of atoms held and Si outermost. In rev-vdW-DF2 it had the lowest surface energy of 15 endings of 5 low-index faces that aren't polar, each in its smallest cell, at chemical potentials midway between those of the film's equilibria with its two neighbouring solids. In rev-vdW-DF2's tests of this slab with Cl, CO and an adatom, a finer k-mesh than the energies' moved an energy of adsorption by up to 0.008 eV (0.5%), a wider cell (where the site was the same) by 0.005 eV (0.3%), and more held layers by 0.05 eV (3.1%), where the percentages are of those energies' mean size.", "method": "Plane-wave PAW DFT in our DFT code. rev-vdW-DF2 made the structures and vibrations, from starts that learned potentials proposed, and r²SCAN+rVV10, optB88-vdW and RPBE are single points on those structures. optB88-vdW is close kin to rev-vdW-DF2, so their agreement shows little. RPBE has no dispersion, so it binds large fragments too weakly, to the slab and to each other. A star marks what is adsorbed. Energies are electronic, with no zero-point energy unless they say so. PET-MAD ran with D3 dispersion. The slab is Mo48Si24, with its lowest 32 atoms held, in a cell of 1.35 nm² by 25 Å, with a dipole correction. Its k-mesh is 2×2 shifted for structures and 3×3 shifted for energies, which are extrapolated from a Gaussian smearing of 0.2 eV. Each energy had a search for lower electronic states. rev-vdW-DF2's also tested for a magnet, and the other methods have spin only where it found one. In a bond or a structure the slab's atoms are marked (s) and the layer's (l), and z is from the slab's highest atom under the layer alone. Atoms count as bonded within 1.22 times the sum of their covalent radii plus 0.1 Å, and hollows of different stacking aren't told apart. Wavenumbers are with the slab held still, so by the reduced mass the stretch of a bond to one of its atoms is too low, by up to about half where that atom is much the lighter. The layer is held still too, so the stretch of a heavy atom's bond to one of its light atoms can be several times too low. The layer's copies are spectators, and whatever the equation names is added to them. Every structure has that same count, which stay whole on the slab but are arranged anew, and its energy is taken against the layer alone, as its own search arranged it, which needn't be the lowest way. What is added can squeeze the spectators into the rest of a small cell, which can cost more than on a wide face at this coverage. Only a metal atom that is added, bare or in a complex, may bond to spectators, and not if one of its ligands is their like. Any other bond to one counts as another species, and so as another step. Whether such a layer would form, or last at a process's temperature, isn't tested here.", "the_layer_alone_in_rev-vdW-DF2": {"copies_by_their_bonds": {"Cl to 1 Mo": 4, "Cl to 1 Si": 4, "Cl to 1 Mo and 1 Si": 4}}, "known_errors": ["Against 9 binding energies of H, O and small molecules on Ru, Rh and Ir, derived from measurements, the mean absolute error was 0.33 eV (29% of the mean size) in rev-vdW-DF2, 0.49 (43%) in r²SCAN+rVV10, 0.33 (29%) in optB88-vdW and 0.29 (25%) in RPBE. In rev-vdW-DF2, all of them were too strong. RPBE's error is mostly that of NH₃ and two alkanes, which it binds too weakly or not at all. In rev-vdW-DF2, 7 differences between them of over 0.2 eV (0.61 on average) were 25% off, and 100% had the right sign. So rev-vdW-DF2 missed our pass mark (0.2 eV and 25%, with differences under 50% off and 85% right in sign). Trends between faces are barely tested. No measured case had a halogen, a precursor or a large ligand, or was on Mo or a compound.", "That check is of clean faces. Among spectators only two values were checked, water's binding among O on Ru and CO's barrier to burning among O on Rh (with 0.44 of a layer, against the measured 0.5), and the mean absolute error was 0.18 eV (20% of the mean size) in rev-vdW-DF2, 0.33 (37%) in r²SCAN+rVV10, 0.18 (21%) in optB88-vdW and 0.27 (30%) in RPBE. These are too few for a pass.", "A lower arrangement may exist. A fragment that is no step's reactant has seldom had such a start.", "Of 161 random states and tops on covered faces, a search twice as long from another seed found one lower by over 0.1 eV for 29 (18%), by 1.12 eV at most, and only a higher one for 25. It found one for 1 of the 2 that had none.", "In 14 random cases with no spin in the narrower cells, VASP's r²SCAN+rVV10 gave the saddles' heights over their two ends within 0.008 eV of this program's on average (1.0% of their mean size), and 0.04 eV at worst."], "search": "The learned potential PET-MAD relaxed 64 starts, and then 32 changes to the lowest. Some were set aside, as it bonded to a spectator (18 starts); a spectator rose out of contact with the slab (14 starts). Another learned potential relaxed the lowest again. DFT relaxed 3 of the proposed structures.", "reaction": "3 SiH4(g) → SiH3SiH2SiH2* + 2.5 H2(g)", "its_energy_eV": {"covered": {"rev-vdW-DF2": 0.24, "r²SCAN+rVV10": 0.37, "optB88-vdW": 0.37, "RPBE": 1.73, "range": "1.49 eV, 220% of their mean size (0.13 eV without RPBE)", "signs": "agree"}, "clean": {"rev-vdW-DF2": -1.97, "r²SCAN+rVV10": -2.07, "optB88-vdW": -1.69, "RPBE": -0.87}}, "rise_from_the_clean_face_eV": {"rev-vdW-DF2": 2.21, "r²SCAN+rVV10": 2.44, "optB88-vdW": 2.06, "RPBE": 2.6, "range": "0.54 eV, 23% of their mean size (0.38 eV without RPBE)", "signs": "agree"}, "in_rev-vdW-DF2": {"bonded": "Si to 2 Mo and 1 Si; H to 1 Mo (×2)", "bonded_on_the_clean_face": "Si to 2 Mo and 1 Si; H to 1 Mo (×2); Si to 2 Mo and 2 Si", "bonds_to_the_slab_Å": {"Si1–Si(s)": [2.33], "Si1–Mo(s)": [2.6, 2.62], "H2–Mo(s)": [1.84], "H3–Mo(s)": [1.8]}, "own_bonds_Å": {"Si1–H2": 1.69, "Si1–H3": 1.69, "Si1–Si4": 2.36, "Si4–H5": 1.49, "Si4–H6": 1.5, "Si4–Si7": 2.35, "Si7–H8": 1.49, "Si7–H9": 1.49, "Si7–H10": 1.5}, "bader_charge_e": 0.11, "bader_charges_e": {"Si1": 0.65, "Si4": 1.48, "Si7": 2.08}, "work_function_eV": {"the_layer_alone": 5.84, "with_it": 5.43}, "wavenumbers_cm-1": "54 63 76 103 130 156 202 220 335 396 484 493 506 557 581 669 684 831 876 914 915 1112 1178 1473 1555 2132 2147 2156 2181 2194", "to_the_nearest_spectators_Å": ["H3–Cl(l) 2.66", "H2–Cl(l) 2.86", "H8–Cl(l) 2.89"], "structure_Å": "Si1 0.00 0.00 1.33; H2 -1.58 0.58 1.13; H3 1.65 0.25 1.04; Si4 0.08 -0.21 3.68; H5 1.37 0.43 4.05; H6 -1.06 0.64 4.13; Si7 -0.07 -2.36 4.62; H8 -1.28 -3.08 4.14; H9 1.16 -3.16 4.37; H10 -0.21 -2.11 6.09; Mo(s) -1.56 0.41 -0.71; Mo(s) 1.52 0.57 -0.73; Si(s) -0.09 -1.76 -0.19; Cl(l) 4.11 0.32 2.03; Cl(l) -4.29 0.65 2.03; Cl(l) -3.10 -2.82 1.91"}, "doubts": ["Some of these results are doubtful; see the notes after them."], "notes_on_the_results": {"doubts": ["SiH3SiH2SiH2*, with the layer, moves an atom of the slab by about 1.03 Å, so it doesn't simply lie on the face as that was cut.", "In rev-vdW-DF2 1 of 3 starts of SiH3SiH2SiH2* didn't stay as they were. The lowest of those became SiH3SiH2SiH* + H*, 0.10 eV below the given state, which may be short-lived."]}, "run_times": ["a search for a fragment's layers with the learned potential PET-MAD (92 atoms): 3,029 s on 16 vCPUs (AMD EPYC).", "anneals by molecular dynamics, and relaxations with a learned potential, and not DFT (84 atoms): 100 s on one shared H100.", "relaxations with a learned potential, and not DFT, 2 runs (84 to 94 atoms): 2 s each on one shared H100.", "rev-vdW-DF2 relaxation of a slab in our DFT code, 8 runs (84 to 94 atoms): 75 to 505 s each on 16 vCPUs (AMD EPYC, Intel Xeon).", "rev-vdW-DF2 single point on a slab in our DFT code, with a search for lower electronic states, 4 runs (84 to 94 atoms): 36 to 508 s each on 16 vCPUs (AMD EPYC).", "a search for a fragment's poses with the learned potential PET-MAD (82 atoms): 605 s on 16 vCPUs (AMD EPYC).", "a search for a fragment's poses among spectators with the learned potential PET-MAD (94 atoms): 474 s on 16 vCPUs (AMD EPYC).", "r²SCAN+rVV10 single point on a slab in our DFT code, with a search for lower electronic states, 2 runs (84 to 94 atoms): 129 to 141 s each on 16 vCPUs (AMD EPYC).", "optB88-vdW single point on a slab in our DFT code, with a search for lower electronic states, 2 runs (84 to 94 atoms): 96 to 134 s each on 16 vCPUs (Intel Xeon).", "RPBE single point on a slab in our DFT code, with a search for lower electronic states, 2 runs (84 to 94 atoms): 47 to 50 s each on 16 vCPUs (AMD EPYC).", "rev-vdW-DF2 force constants of an adsorbate by finite differences in our DFT code, 2 runs (94 atoms): 371 to 405 s each on 16 vCPUs (AMD EPYC)."]}